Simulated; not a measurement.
{"material": "amorphous SiO₂/largely crystalline HfO₂ with an oxide layer of 50% Pr and 50% Zr", "family": "dipole layers between amorphous silica and largely crystalline hafnia", "design": {"dopant": "Zr", "codopant": "Pr", "share": 50}, "added_cations_1e14_per_cm2": {"Pr": 3.63, "Zr": 3.63}, "method": "Learned potentials made this structure. NEP89 quenched the two films, and PET-MAD relaxed them, and then, with every mass set to 25 u, melted the middle of the stack at 5000 K, held it at 3200 K for 4.5 ps, cooled it to 1400 K in 9 ps and then to 100 K, and relaxed it. r²SCAN in our DFT code at 500 eV (PAW, Γ point, dipole correction) then relaxed it for up to 12 steps, towards 0.12 eV/Å. Atoms tagged 0 stayed where the potentials put them, and those tagged 2 moved as one body. The undoped stacks' and crystalline oxides' values were calculated beforehand in our DFT code, with the same PAW files. A threshold shift is the vacuum step of a blank, which is the same stack with a layer of HfO₂, less this stack's. The learned potential is poor for open 4f shells, so it melted La in place of Pr, and only the DFT relaxation tells the two apart. There Pr is trivalent, with its 4f electrons held in the core, so their levels are left out of the gap.", "check_against_measurements": "This method missed its check: for six elements, differences between mean shifts were 0.32 V off, where 0.25 was allowed and predicting no change gives 0.44. That supports a large change's direction, and not its size. The other quantities are unchecked. No measured shift was compared for Pr. No measured shift was compared for Zr.", "limits": "There is no silicon channel, gate metal or fixed charge, and the layer was put at the interface by hand. The potentials have no explicit long-range electrostatics. PET-MAD's energies favour large dipoles more than r²SCAN's do, so it probably exaggerates differences between layers. The slab's free faces can set its gap. The melt's height is fixed by an assumed volume for each oxide, which the added thickness mostly repeats.", "note": "This is one small glass. Its step scatters from glass to glass by 0.6 to 1.2 V, depending on the layer, so only the mean of many is a prediction. A state's shares are as our DFT code divides it among the atoms, and another division would give other shares.", "caution": "Some of these results are doubtful; see the notes after them.", "zero_of_the_shifts": "The blank only adds HfO₂ to HfO₂, which should shift nothing, yet its vacuum step lies 0.26 ± 0.05 V from that of the stack with no layer, for an unknown cause. So the zero of these shifts is unsure by about that much, and those from the blank were mostly more negative than the measured ones.", "threshold_shift_of_all_cells_V": {"mean": -0.477, "standard_error": 0.066, "cells": 127, "mean_from_the_stack_with_no_layer": -0.214}, "r2SCAN": {"vacuum_step_hafnia_less_silica_eV": -2.19, "slab_gap_eV": 3.862, "highest_filled_state_shares": {"O": 0.95, "Si": 0.04, "Hf": 0.0, "Pr": 0.01, "Zr": 0.0}, "lowest_empty_state_shares": {"O": 0.4, "Si": 0.0, "Hf": 0.58, "Pr": 0.0, "Zr": 0.01}, "threshold_shift_V": 0.365, "largest_force_left_eV_per_angstrom": 0.117, "dopants": {"Pr": {"effective_coordination_number": 5.0, "oxygen_bond_angstrom": 2.401, "share_of_its_oxygens_on_Si": 0.56, "share_of_its_oxygens_on_Hf": 0.44}, "Zr": {"effective_coordination_number": 5.42, "oxygen_bond_angstrom": 2.096, "share_of_its_oxygens_on_Si": 0.15, "share_of_its_oxygens_on_Hf": 0.85}}, "Si_O_Si_bridges": 42, "oxygens_on_one_Si": 12, "O_O_bonds": 0}, "structure_from_the_learned_potentials": {"cell_angstrom": [10.5, 10.5, 29.0], "elements": "O Si O O O O O O Si Si O O O Si O O O Si O O Si O O O Si Si O Si Si Si Si O O O O O O Si Si O Si O Si O O O O O Si Si O O O Si O O O Si O O Si O Si O O Si Si O O O O O Hf O O O Hf O O O O O O O O O Hf O Hf O O O O O O O Hf O O O O O Hf O Hf O O O Hf O Hf Hf Hf O O O Hf O Hf Hf O O O Hf Hf O Hf O Hf O O Hf O O O Hf O Hf Hf Hf O Hf O O Pr O O O O O Zr O Zr Pr O Pr O Zr O O O O Zr O Pr O", "tags": "1100001100011111010100011011000110001000100101011100010010010101011010002121112222112222121221221112211112122222121211112112212221221111121221111111111111111111111111", "positions_angstrom": [[3.712, 4.796, 14.896], [0.788, 1.177, 9.272], [7.84, 9.416, 5.579], [8.157, 5.403, 7.368], [1.144, 0.239, 5.826], [3.814, 4.537, 5.566], [6.406, 8.525, 10.062], [6.624, 0.788, 9.667], [5.002, 1.686, 6.101], [2.759, 5.348, 6.529], [5.724, 2.92, 5.356], [3.812, 1.269, 11.682], [4.303, 10.007, 9.753], [3.228, 10.424, 10.906], [7.386, 6.237, 10.847], [5.433, 7.377, 12.206], [7.448, 3.324, 8.877], [8.781, 5.551, 11.172], [1.737, 1.59, 7.948], [3.169, 9.441, 12.195], [8.158, 5.497, 5.741], [0.932, 2.723, 5.628], [3.029, 6.828, 5.948], [9.319, 4.967, 9.747], [8.876, 9.596, 13.677], [9.995, 9.21, 8.631], [9.855, 8.532, 10.064], [3.046, 3.704, 13.819], [6.322, 9.556, 6.145], [4.019, 7.942, 6.563], [8.679, 4.283, 8.419], [5.096, 6.003, 9.976], [8.726, 4.435, 12.326], [1.177, 5.092, 6.428], [6.14, 9.698, 7.763], [0.122, 8.522, 5.583], [2.68, 2.294, 14.593], [4.744, 5.787, 8.425], [5.435, 4.437, 5.81], [9.903, 0.354, 8.681], [6.067, 7.093, 10.739], [5.652, 0.36, 5.485], [0.051, 3.935, 6.206], [4.15, 3.605, 12.594], [9.838, 3.474, 7.6], [5.188, 2.923, 10.133], [8.956, 8.503, 7.619], [1.475, 7.614, 11.493], [10.448, 8.042, 11.488], [6.21, 2.256, 9.042], [4.578, 7.365, 8.0], [5.369, 8.294, 5.731], [9.338, 4.465, 5.252], [6.189, 7.872, 13.651], [8.583, 6.984, 5.341], [2.973, 9.179, 6.472], [0.314, 2.275, 10.348], [1.333, 9.26, 6.43], [5.412, 1.902, 7.647], [6.834, 1.176, 18.733], [9.041, 8.372, 5.997], [6.33, 2.1, 12.368], [1.845, 1.586, 6.328], [9.465, 9.116, 15.121], [5.596, 4.886, 7.372], [4.923, 2.485, 11.694], [5.865, 9.872, 9.33], [3.397, 1.702, 5.919], [10.003, 9.164, 12.578], [3.217, 5.222, 8.112], [0.969, 8.95, 7.986], [6.674, 5.241, 5.111], [6.46, 7.729, 23.462], [9.031, 3.242, 14.465], [10.416, 5.99, 23.836], [1.294, 2.224, 19.308], [0.219, 7.846, 15.949], [4.833, 2.746, 16.719], [2.358, 9.486, 23.883], [5.163, 9.478, 23.832], [2.676, 4.231, 22.059], [10.457, 4.242, 21.872], [7.555, 2.049, 16.343], [9.559, 7.981, 17.932], [2.358, 5.98, 23.877], [7.932, 0.732, 22.071], [6.458, 0.729, 23.459], [7.604, 9.483, 23.889], [0.399, 4.119, 19.616], [10.463, 0.733, 21.875], [1.808, 8.063, 14.774], [10.408, 2.494, 23.826], [2.682, 0.731, 22.068], [1.582, 7.616, 17.782], [5.213, 7.723, 21.874], [7.935, 7.736, 22.078], [2.856, 9.365, 18.225], [6.494, 5.907, 20.096], [6.901, 6.546, 14.22], [5.206, 4.228, 21.866], [2.352, 2.485, 23.878], [4.117, 7.765, 18.22], [5.265, 0.586, 19.838], [5.638, 0.861, 14.764], [5.94, 0.9, 16.712], [10.465, 7.747, 21.883], [1.716, 4.363, 13.168], [7.929, 4.237, 22.066], [3.796, 5.98, 22.349], [7.599, 2.482, 23.877], [9.047, 5.986, 22.362], [1.209, 4.235, 23.456], [2.799, 6.079, 18.499], [5.212, 0.725, 21.871], [1.319, 9.569, 19.526], [5.161, 5.974, 23.828], [5.5, 7.689, 19.742], [8.76, 0.715, 13.571], [0.13, 7.741, 19.651], [7.908, 5.708, 18.586], [5.157, 2.481, 23.825], [6.539, 9.435, 19.914], [9.511, 4.209, 18.187], [1.214, 7.736, 23.466], [1.209, 0.735, 23.46], [9.422, 0.641, 18.166], [3.798, 9.482, 22.354], [7.604, 5.979, 23.887], [9.042, 2.486, 22.352], [6.94, 9.727, 16.807], [10.414, 9.494, 23.847], [3.793, 2.482, 22.348], [3.974, 9.484, 20.194], [3.95, 5.979, 20.23], [9.331, 9.412, 20.23], [7.288, 2.032, 14.116], [7.381, 8.964, 13.375], [6.454, 4.23, 23.454], [0.074, 0.7, 19.803], [9.051, 9.486, 22.366], [2.683, 7.734, 22.071], [5.246, 4.312, 19.746], [9.354, 2.461, 20.188], [1.303, 6.033, 19.909], [2.863, 6.985, 13.049], [9.904, 6.192, 15.359], [7.031, 7.522, 18.365], [7.363, 5.236, 16.605], [2.247, 10.407, 16.641], [1.81, 4.389, 18.042], [8.0, 9.375, 18.386], [4.372, 2.478, 20.14], [5.417, 4.52, 16.035], [3.435, 10.296, 14.3], [1.8, 0.194, 10.179], [2.592, 2.319, 17.121], [9.676, 6.675, 11.885], [8.32, 5.123, 14.675], [9.275, 6.117, 20.097], [4.526, 5.034, 17.951], [4.317, 0.418, 18.025], [4.853, 8.406, 14.397], [8.368, 2.448, 18.153], [6.491, 3.875, 14.518], [10.462, 2.862, 12.544], [6.981, 3.822, 18.869]]}, "structure_after_r2SCAN": {"cell_angstrom": [10.5, 10.5, 29.0], "elements": "O Si O O O O O O Si Si O O O Si O O O Si O O Si O O O Si Si O Si Si Si Si O O O O O O Si Si O Si O Si O O O O O Si Si O O O Si O O O Si O O Si O Si O O Si Si O O O O O Hf O O O Hf O O O O O O O O O Hf O Hf O O O O O O O Hf O O O O O Hf O Hf O O O Hf O Hf Hf Hf O O O Hf O Hf Hf O O O Hf Hf O Hf O Hf O O Hf O O O Hf O Hf Hf Hf O Hf O O Pr O O O O O Zr O Zr Pr O Pr O Zr O O O O Zr O Pr O", "tags": "1100001100011111010100011011000110001000100101011100010010010101011010002121112222112222121221221112211112122222121211112112212221221111121221111111111111111111111111", "positions_angstrom": [[3.822, 5.0, 14.631], [0.768, 1.19, 9.233], [7.84, 9.416, 5.579], [8.157, 5.403, 7.368], [1.144, 0.239, 5.826], [3.814, 4.537, 5.566], [6.234, 8.636, 10.148], [6.626, 0.822, 9.654], [5.002, 1.686, 6.101], [2.759, 5.348, 6.529], [5.724, 2.92, 5.356], [3.794, 1.285, 11.636], [4.234, 10.179, 9.556], [3.216, 10.459, 10.782], [7.487, 6.436, 10.584], [5.55, 7.218, 12.235], [7.448, 3.324, 8.877], [8.76, 5.622, 11.061], [1.737, 1.59, 7.948], [3.28, 9.382, 11.978], [8.158, 5.497, 5.741], [0.932, 2.723, 5.628], [3.029, 6.828, 5.948], [9.377, 4.951, 9.721], [8.95, 9.517, 13.62], [9.995, 9.21, 8.631], [9.818, 8.528, 10.056], [3.136, 3.888, 13.618], [6.322, 9.556, 6.145], [4.019, 7.942, 6.563], [8.679, 4.283, 8.419], [5.105, 6.013, 9.981], [8.586, 4.494, 12.194], [1.177, 5.092, 6.428], [6.14, 9.698, 7.763], [0.122, 8.522, 5.583], [2.683, 2.5, 14.352], [4.744, 5.787, 8.425], [5.435, 4.437, 5.81], [9.903, 0.354, 8.681], [6.071, 7.133, 10.699], [5.652, 0.36, 5.485], [0.051, 3.935, 6.206], [4.236, 3.677, 12.43], [9.838, 3.474, 7.6], [5.099, 2.96, 9.993], [8.956, 8.503, 7.619], [1.518, 7.564, 11.28], [10.511, 7.996, 11.417], [6.207, 2.272, 9.009], [4.578, 7.365, 8.0], [5.369, 8.294, 5.731], [9.338, 4.465, 5.252], [6.21, 7.807, 13.691], [8.583, 6.984, 5.341], [2.973, 9.179, 6.472], [0.326, 2.351, 10.235], [1.333, 9.26, 6.43], [5.412, 1.902, 7.647], [7.01, 1.333, 18.355], [9.041, 8.372, 5.997], [6.36, 2.11, 12.095], [1.845, 1.586, 6.328], [9.558, 9.178, 15.097], [5.596, 4.886, 7.372], [4.912, 2.508, 11.545], [5.817, 9.948, 9.296], [3.397, 1.702, 5.919], [10.114, 9.058, 12.577], [3.217, 5.222, 8.112], [0.969, 8.95, 7.986], [6.674, 5.241, 5.111], [6.713, 7.778, 23.052], [9.28, 3.264, 14.229], [10.669, 6.04, 23.425], [1.518, 2.242, 18.888], [0.391, 7.838, 15.677], [5.049, 2.909, 16.348], [2.611, 9.536, 23.473], [5.416, 9.527, 23.422], [2.93, 4.28, 21.649], [10.71, 4.291, 21.462], [7.753, 2.058, 15.95], [9.726, 7.872, 17.609], [2.612, 6.03, 23.466], [8.186, 0.781, 21.661], [6.712, 0.779, 23.049], [7.858, 9.532, 23.478], [0.662, 4.154, 19.23], [10.716, 0.782, 21.465], [1.928, 8.156, 14.502], [10.662, 2.543, 23.416], [2.936, 0.781, 21.657], [1.776, 7.683, 17.426], [5.466, 7.772, 21.464], [8.188, 7.785, 21.668], [3.066, 9.443, 17.838], [6.735, 6.007, 19.724], [6.651, 6.463, 14.479], [5.459, 4.277, 21.456], [2.606, 2.535, 23.467], [4.318, 7.848, 17.801], [5.496, 0.655, 19.44], [5.726, 0.932, 14.443], [6.085, 1.054, 16.38], [10.718, 7.797, 21.473], [1.878, 4.638, 12.911], [8.182, 4.287, 21.656], [4.05, 6.03, 21.939], [7.853, 2.532, 23.467], [9.3, 6.035, 21.952], [1.462, 4.284, 23.045], [3.038, 6.148, 18.111], [5.465, 0.774, 21.461], [1.529, 9.639, 19.125], [5.415, 6.023, 23.417], [5.722, 7.754, 19.306], [8.74, 0.597, 13.387], [0.374, 7.79, 19.283], [8.177, 5.797, 18.254], [5.411, 2.53, 23.414], [6.776, 9.497, 19.438], [9.801, 4.273, 17.814], [1.468, 7.785, 23.055], [1.462, 0.784, 23.05], [9.581, 0.702, 17.754], [4.051, 9.531, 21.944], [7.858, 6.028, 23.476], [9.296, 2.536, 21.942], [7.011, 9.815, 16.469], [10.668, 9.543, 23.436], [4.046, 2.531, 21.938], [4.216, 9.525, 19.79], [4.192, 6.04, 19.829], [9.55, 9.454, 19.813], [7.387, 2.035, 13.778], [7.536, 8.701, 13.369], [6.708, 4.28, 23.044], [0.246, 0.756, 19.376], [9.304, 9.536, 21.956], [2.936, 7.783, 21.66], [5.512, 4.375, 19.349], [9.601, 2.512, 19.788], [1.555, 6.092, 19.524], [3.002, 7.046, 12.836], [10.066, 6.224, 15.001], [7.205, 7.543, 17.896], [7.684, 5.052, 16.361], [2.467, 10.491, 16.261], [2.097, 4.441, 17.685], [8.208, 9.392, 17.901], [4.604, 2.553, 19.753], [5.636, 4.782, 15.638], [3.541, 10.385, 14.042], [1.739, 0.218, 10.184], [2.846, 2.394, 16.784], [9.733, 6.625, 11.845], [8.507, 5.076, 14.43], [9.534, 6.148, 19.76], [4.83, 5.168, 17.573], [4.469, 0.555, 17.682], [4.886, 8.513, 14.269], [8.569, 2.563, 17.721], [6.68, 3.888, 14.226], [10.644, 3.212, 12.298], [7.296, 3.891, 18.647]]}, "notes_on_the_results": {"known_limit": "Where our DFT code holds a lanthanide's 4f shell in the core, it uses pslibrary's PAW files with an added f projector. That projector was set by agreement with VASP, so a repeat in VASP isn't wholly independent. "}, "run_times": ["melt and quench of 2 cells with the learned potential PET-MAD, 64 runs (166 atoms): 2,256 to 5,454 s each on 4 vCPUs (AMD EPYC, Intel Xeon).", "r²SCAN relaxation in our DFT code, 128 runs (166 atoms): 138 to 1,035 s each on 16 vCPUs (AMD EPYC, Intel Xeon).", "HSE06 single point in our DFT code, 4 runs (166 atoms): 427 to 1,024 s each on 16 vCPUs (AMD EPYC, Intel Xeon)."]}